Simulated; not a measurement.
{"material": "amorphous SiO₂/largely crystalline HfO₂ with an oxide layer of 50% Mg and 50% W", "family": "dipole layers between amorphous silica and largely crystalline hafnia", "design": {"dopant": "Mg", "codopant": "W", "share": 50}, "added_cations_1e14_per_cm2": {"Mg": 3.63, "W": 3.63}, "method": "Learned potentials made this structure. NEP89 quenched the two films, and PET-MAD relaxed them, and then, with every mass set to 25 u, melted the middle of the stack at 5000 K, held it at 3200 K for 4.5 ps, cooled it to 1400 K in 9 ps and then to 100 K, and relaxed it. r²SCAN at 500 eV (PAW, Γ point, dipole correction) then relaxed it for up to 12 steps, towards 0.12 eV/Å. Atoms tagged 0 stayed where the potentials put them, and those tagged 2 moved as one body. The undoped stacks' and crystalline oxides' values were calculated beforehand in the DFT code, with the same PAW files. A threshold shift is the vacuum step of a blank, which is the same stack with a layer of HfO₂, less this stack's.", "check_against_measurements": "This method missed its check: for six elements, differences between mean shifts were 0.32 V off, where 0.25 was allowed and predicting no change gives 0.44. That supports a large change's direction, and not its size. The other quantities are unchecked. No measured shift was compared for W.", "limits": "There is no silicon channel, gate metal or fixed charge, and the layer was put at the interface by hand. The potentials have no explicit long-range electrostatics. PET-MAD's energies favour large dipoles more than r²SCAN's do, so it probably exaggerates differences between layers. The slab's free faces can set its gap. The melt's height is fixed by an assumed volume for each oxide, which the added thickness mostly repeats.", "note": "This is one small glass. Its step scatters from glass to glass by 0.6 to 1.2 V, depending on the layer, so only the mean of many is a prediction. A state's shares are as the DFT code divides it among the atoms, and another division would give other shares.", "zero_of_the_shifts": "The blank only adds HfO₂ to HfO₂, which should shift nothing, yet its vacuum step lies 0.26 ± 0.05 V from that of the stack with no layer, for an unknown cause. So the zero of these shifts is unsure by about that much, and those from the blank were mostly more negative than the measured ones. This layer's mean shift is negative from the blank and positive from the stack with no layer, so the calculation doesn't show which way it moves a threshold.", "threshold_shift_of_all_cells_V": {"mean": -0.218, "standard_error": 0.084, "cells": 128, "mean_from_the_stack_with_no_layer": 0.047}, "r2SCAN": {"vacuum_step_hafnia_less_silica_eV": -1.316, "slab_gap_eV": 3.128, "highest_filled_state_shares": {"O": 0.95, "Si": 0.03, "Hf": 0.02, "Mg": 0.0, "W": 0.0}, "lowest_empty_state_shares": {"O": 0.36, "Si": 0.01, "Hf": 0.02, "Mg": 0.02, "W": 0.59}, "threshold_shift_V": -0.545, "largest_force_left_eV_per_angstrom": 0.106, "dopants": {"Mg": {"effective_coordination_number": 4.04, "oxygen_bond_angstrom": 2.011, "share_of_its_oxygens_on_Si": 0.47, "share_of_its_oxygens_on_Hf": 0.2}, "W": {"effective_coordination_number": 4.14, "oxygen_bond_angstrom": 1.803, "share_of_its_oxygens_on_Si": 0.11, "share_of_its_oxygens_on_Hf": 0.56}}, "Si_O_Si_bridges": 44, "oxygens_on_one_Si": 9, "O_O_bonds": 0}, "structure_from_the_learned_potentials": {"cell_angstrom": [10.5, 10.5, 29.0], "elements": "O O O O Si O Si O O O O O Si O O Si Si Si O Si Si O O O Si O Si O O Si O O O Si O O O O O Si Si O O Si O O O O O Si Si O O O O O O Si Si O Si O O O Si Si O O Si O O Si O Hf Hf O O O O O O O O O O O O Hf O O Hf Hf O O O Hf Hf O O Hf O Hf Hf O Hf Hf Hf Hf O O Hf O Hf O O O O O O O O O O Hf O O O O Hf Hf Hf Hf O O O O Hf O Hf O O Hf O O O Mg O O W O O Mg O W O O Mg O O W O O W Mg O O O O", "tags": "010011110010000101000110111100010010000011101100100010111111000110101101212112222211122112221222111211121121112222121111211121222112122222212111111111111111111111111111", "positions_angstrom": [[7.958, 3.794, 7.495], [6.962, 7.664, 12.151], [5.118, 6.359, 5.195], [9.864, 5.05, 5.944], [2.894, 9.626, 9.451], [0.819, 2.803, 9.612], [3.315, 4.611, 10.835], [6.283, 10.316, 11.937], [9.252, 0.925, 7.647], [0.346, 1.408, 5.514], [3.545, 6.219, 10.814], [6.62, 9.999, 7.509], [1.799, 3.466, 8.458], [5.679, 4.941, 7.284], [5.818, 0.955, 5.336], [0.077, 7.668, 11.943], [1.825, 1.175, 6.191], [5.998, 8.77, 11.488], [1.164, 7.209, 6.402], [4.845, 2.131, 5.887], [5.746, 4.946, 5.652], [6.463, 3.686, 9.551], [4.676, 3.956, 11.396], [1.703, 10.051, 6.197], [1.022, 1.308, 10.239], [6.196, 8.614, 9.89], [7.899, 6.45, 11.584], [7.096, 5.048, 11.78], [5.318, 7.782, 7.525], [0.31, 5.913, 6.976], [3.46, 8.271, 5.85], [0.048, 2.195, 14.063], [8.858, 8.914, 8.676], [5.643, 9.071, 8.458], [2.632, 8.663, 10.711], [2.117, 8.838, 8.276], [7.311, 4.863, 5.187], [4.976, 3.59, 5.135], [1.847, 2.175, 7.479], [2.095, 8.552, 6.677], [9.329, 7.467, 9.245], [4.887, 1.517, 14.218], [7.99, 0.634, 10.126], [9.296, 1.217, 6.017], [9.336, 6.613, 12.342], [3.066, 3.983, 9.345], [4.357, 10.012, 8.776], [9.771, 6.56, 8.002], [8.135, 6.658, 9.99], [6.4, 3.652, 7.968], [5.002, 7.804, 5.925], [8.697, 2.614, 5.441], [10.491, 7.736, 10.313], [8.28, 0.032, 5.468], [8.284, 0.93, 13.004], [6.693, 2.402, 11.79], [2.09, 4.226, 11.923], [9.057, 0.02, 9.0], [7.43, 0.953, 11.629], [10.471, 9.061, 12.687], [6.719, 10.214, 5.872], [3.318, 1.574, 5.613], [5.481, 2.404, 7.397], [10.442, 0.208, 9.802], [4.442, 2.922, 14.957], [8.514, 4.124, 5.999], [2.431, 0.633, 9.851], [6.064, 8.851, 5.247], [6.252, 3.82, 11.131], [6.813, 10.076, 18.541], [1.253, 4.799, 7.709], [3.156, 7.51, 11.815], [6.393, 2.366, 22.041], [4.386, 9.286, 19.605], [7.858, 2.364, 23.434], [1.731, 9.07, 17.05], [4.389, 4.067, 20.073], [1.14, 5.867, 22.044], [1.14, 9.371, 22.041], [1.142, 2.37, 22.051], [9.116, 9.38, 21.843], [3.904, 7.62, 23.8], [5.132, 0.574, 20.305], [2.21, 2.584, 18.82], [0.254, 7.6, 20.093], [6.71, 4.112, 23.863], [3.867, 9.381, 21.845], [10.372, 5.503, 15.785], [2.482, 9.85, 14.329], [3.902, 4.118, 23.811], [5.28, 7.615, 22.335], [7.862, 5.864, 23.433], [5.283, 9.054, 14.883], [1.465, 7.619, 23.853], [9.118, 2.368, 21.852], [5.274, 0.617, 22.333], [6.787, 4.78, 16.725], [2.046, 5.238, 15.807], [2.86, 7.922, 19.597], [0.024, 0.62, 22.336], [3.61, 6.952, 13.346], [2.459, 5.484, 13.85], [1.196, 9.32, 19.243], [6.715, 7.615, 23.859], [2.127, 3.845, 17.328], [3.822, 2.108, 19.742], [7.862, 9.368, 23.43], [8.637, 9.793, 19.78], [7.962, 7.92, 19.823], [2.202, 5.441, 18.663], [2.612, 5.867, 23.43], [6.389, 9.366, 22.045], [2.611, 2.368, 23.438], [9.15, 4.119, 23.807], [9.839, 9.492, 18.263], [1.458, 0.617, 23.862], [5.474, 6.273, 15.85], [5.987, 3.437, 15.435], [5.313, 7.445, 20.257], [7.512, 3.155, 17.84], [9.149, 0.616, 23.808], [0.148, 4.185, 17.267], [10.276, 6.892, 17.227], [3.896, 5.983, 19.66], [6.707, 0.617, 23.859], [0.43, 4.786, 13.832], [3.9, 0.62, 23.807], [1.462, 4.121, 23.865], [0.027, 7.62, 22.331], [8.644, 3.353, 19.68], [7.14, 6.161, 19.927], [0.026, 4.116, 22.339], [5.78, 5.719, 18.434], [9.117, 5.87, 21.847], [9.154, 7.621, 23.8], [3.87, 5.864, 21.847], [2.611, 9.371, 23.428], [3.867, 2.372, 21.853], [5.274, 4.113, 22.338], [10.416, 4.195, 20.184], [6.391, 5.863, 22.048], [0.096, 5.908, 19.016], [0.03, 0.192, 20.257], [8.189, 1.361, 19.333], [5.16, 1.841, 18.096], [6.903, 1.732, 14.375], [10.182, 9.772, 15.331], [7.413, 8.154, 16.502], [1.293, 8.988, 15.325], [2.832, 0.042, 19.346], [0.94, 1.531, 11.853], [10.119, 0.315, 13.32], [7.247, 0.958, 16.195], [5.683, 8.01, 16.227], [4.505, 8.692, 12.07], [0.974, 7.283, 14.864], [9.246, 8.534, 16.772], [4.729, 8.57, 17.645], [3.782, 4.032, 13.999], [6.843, 1.29, 17.888], [1.533, 6.965, 12.238], [8.599, 5.362, 18.754], [0.413, 3.26, 12.695], [4.343, 10.191, 13.582], [3.45, 2.814, 16.231], [7.198, 4.172, 20.561], [9.475, 3.501, 11.831], [8.378, 5.26, 15.745]]}, "structure_after_r2SCAN": {"cell_angstrom": [10.5, 10.5, 29.0], "elements": "O O O O Si O Si O O O O O Si O O Si Si Si O Si Si O O O Si O Si O O Si O O O Si O O O O O Si Si O O Si O O O O O Si Si O O O O O O Si Si O Si O O O Si Si O O Si O O Si O Hf Hf O O O O O O O O O O O O Hf O O Hf Hf O O O Hf Hf O O Hf O Hf Hf O Hf Hf Hf Hf O O Hf O Hf O O O O O O O O O O Hf O O O O Hf Hf Hf Hf O O O O Hf O Hf O O Hf O O O Mg O O W O O Mg O W O O Mg O O W O O W Mg O O O O", "tags": "010011110010000101000110111100010010000011101100100010111111000110101101212112222211122112221222111211121121112222121111211121222112122222212111111111111111111111111111", "positions_angstrom": [[7.958, 3.794, 7.495], [7.131, 7.673, 12.127], [5.118, 6.359, 5.195], [9.864, 5.05, 5.944], [2.908, 9.603, 9.454], [0.838, 2.799, 9.625], [3.406, 4.539, 10.794], [6.311, 10.276, 11.913], [9.252, 0.925, 7.647], [0.346, 1.408, 5.514], [3.657, 6.143, 10.78], [6.62, 9.999, 7.509], [1.799, 3.466, 8.458], [5.679, 4.941, 7.284], [5.818, 0.955, 5.336], [0.199, 7.587, 11.92], [1.825, 1.175, 6.191], [6.11, 8.708, 11.441], [1.164, 7.209, 6.402], [4.845, 2.131, 5.887], [5.746, 4.946, 5.652], [6.535, 3.665, 9.544], [4.76, 3.868, 11.342], [1.703, 10.051, 6.197], [1.044, 1.295, 10.234], [6.275, 8.592, 9.846], [8.009, 6.402, 11.585], [7.158, 5.027, 11.782], [5.318, 7.782, 7.525], [0.31, 5.913, 6.976], [3.46, 8.271, 5.85], [0.088, 2.124, 14.076], [8.858, 8.914, 8.676], [5.643, 9.071, 8.458], [2.714, 8.628, 10.707], [2.117, 8.838, 8.276], [7.311, 4.863, 5.187], [4.976, 3.59, 5.135], [1.847, 2.175, 7.479], [2.095, 8.552, 6.677], [9.359, 7.473, 9.246], [5.215, 1.408, 14.188], [7.97, 0.599, 10.076], [9.296, 1.217, 6.017], [9.458, 6.528, 12.317], [3.102, 3.95, 9.301], [4.357, 10.012, 8.776], [9.771, 6.56, 8.002], [8.199, 6.621, 9.99], [6.4, 3.652, 7.968], [5.002, 7.804, 5.925], [8.697, 2.614, 5.441], [10.536, 7.739, 10.298], [8.28, 0.032, 5.468], [8.416, 0.797, 12.911], [6.824, 2.376, 11.782], [2.232, 4.116, 11.913], [9.065, 0.013, 8.986], [7.484, 0.901, 11.597], [10.627, 8.96, 12.705], [6.719, 10.214, 5.872], [3.318, 1.574, 5.613], [5.481, 2.404, 7.397], [10.436, 0.221, 9.81], [4.806, 2.825, 14.896], [8.514, 4.124, 5.999], [2.437, 0.61, 9.835], [6.064, 8.851, 5.247], [6.344, 3.782, 11.126], [7.415, 9.962, 18.462], [1.253, 4.799, 7.709], [3.26, 7.44, 11.775], [7.052, 2.276, 21.923], [5.036, 9.208, 19.466], [8.517, 2.274, 23.316], [2.284, 8.968, 16.89], [4.96, 3.971, 19.904], [1.799, 5.776, 21.926], [1.799, 9.281, 21.923], [1.802, 2.28, 21.932], [9.775, 9.29, 21.725], [4.563, 7.53, 23.682], [5.766, 0.497, 20.19], [2.74, 2.477, 18.813], [0.892, 7.559, 20.017], [7.369, 4.022, 23.745], [4.526, 9.291, 21.726], [10.768, 5.38, 15.827], [2.809, 9.749, 14.122], [4.561, 4.028, 23.692], [5.939, 7.525, 22.216], [8.522, 5.773, 23.314], [5.667, 8.948, 14.694], [2.124, 7.529, 23.735], [9.777, 2.277, 21.733], [5.933, 0.527, 22.215], [7.177, 4.642, 16.622], [2.402, 5.084, 15.76], [3.49, 7.844, 19.456], [0.683, 0.529, 22.218], [3.734, 6.885, 13.315], [2.736, 5.323, 13.8], [1.832, 9.24, 19.084], [7.374, 7.524, 23.741], [2.556, 3.723, 17.329], [4.414, 2.005, 19.619], [8.522, 9.278, 23.312], [9.274, 9.702, 19.678], [8.613, 7.805, 19.694], [2.747, 5.357, 18.59], [3.271, 5.776, 23.312], [7.049, 9.276, 21.926], [3.27, 2.278, 23.32], [9.809, 4.028, 23.689], [10.438, 9.398, 18.154], [2.118, 0.526, 23.744], [5.937, 6.18, 15.734], [6.366, 3.324, 15.33], [5.933, 7.36, 20.136], [7.998, 3.064, 17.749], [9.808, 0.526, 23.69], [0.578, 4.011, 17.267], [10.776, 6.793, 17.234], [4.488, 5.901, 19.533], [7.366, 0.527, 23.741], [0.685, 4.693, 13.851], [4.56, 0.529, 23.688], [2.121, 4.03, 23.747], [0.686, 7.529, 22.213], [9.256, 3.262, 19.54], [7.743, 6.065, 19.812], [0.685, 4.026, 22.221], [6.341, 5.622, 18.328], [9.776, 5.779, 21.729], [9.814, 7.53, 23.682], [4.529, 5.774, 21.729], [3.27, 9.281, 23.31], [4.526, 2.281, 21.734], [5.934, 4.023, 22.22], [11.033, 4.093, 20.097], [7.05, 5.772, 21.93], [0.67, 5.848, 19.012], [0.68, 0.091, 20.134], [8.826, 1.264, 19.171], [5.706, 1.682, 17.946], [7.222, 1.638, 14.358], [10.618, 9.704, 15.309], [7.926, 8.114, 16.212], [1.704, 8.881, 15.204], [3.475, -0.051, 19.19], [1.008, 1.494, 11.851], [10.248, 0.205, 13.341], [7.786, 0.855, 16.095], [6.187, 7.935, 16.025], [4.626, 8.563, 11.994], [1.289, 7.17, 14.828], [9.721, 8.421, 16.728], [5.335, 8.493, 17.503], [4.123, 3.923, 13.944], [7.413, 1.18, 17.792], [1.652, 6.874, 12.165], [9.206, 5.257, 18.705], [0.501, 3.19, 12.722], [4.662, 10.135, 13.474], [3.881, 2.728, 16.215], [7.806, 4.069, 20.445], [9.552, 3.513, 11.903], [8.781, 5.156, 15.729]]}, "run_times": ["melt and quench of 2 cells with the learned potential PET-MAD, 64 runs (168 atoms): 2,163 to 6,279 s each on 4 vCPUs (AMD EPYC, Intel Xeon).", "r²SCAN relaxation, 128 runs (168 atoms): 108 to 1,215 s each on 16 vCPUs (AMD EPYC, Intel Xeon).", "HSE06 single point, 4 runs (168 atoms): 489 to 774 s each on 16 vCPUs (AMD EPYC)."]}